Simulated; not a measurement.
{"formula": "Bi2CoPdO6", "space_group": "P2_1/c", "property": "dielectric response", "method": {"name": "r²SCAN+U (U = 2.3 eV on Co) finite displacements for the vibrations and the Born charges, by forces and Berry phases, and HSE06 perturbation theory for the electronic permittivity, at 0 K, in its magnetic order", "program": "dft", "known_error": "In our tests of this method on magnetic insulators in which HSE06 gave a value, most of them with a U, the electronic permittivity was typically 5% from the measured one (12 crystals, whose mean errors reached 10%), and the static one typically 7% (15, many measured at room temperature, whose mean errors reached 21%)."}, "notes": ["Perturbation theory here doesn't take r²SCAN with spin, so the electronic permittivity is HSE06's, on the same structure.", "The indices and the reflectance, at normal incidence, hold well below the gap and above the vibrations, and the polarisability is by Clausius and Mossotti's relation. A single permittivity is a mean over directions, and the single index and the reflectance follow from the mean electronic permittivity. The principal indices are listed lowest first, and the birefringence is their spread.", "Tensors have x along a and y in the plane of a and b, and a Born tensor is that of the atom at its site's listed position, with a row for each direction of the field. An element's sites are numbered in the structure's order.", "The listed frequencies are harmonic, at Γ and transverse, with each degenerate set given once. Stability away from Γ wasn't calculated.", "The values leave out spin–orbit coupling.", "The remaining notes are on the crystal's structure and ground state.", "In our tests on oxides, the gap in r²SCAN with a U missed measured ones by 0.5 eV on average, and was about as often too wide as too narrow.", "r²SCAN+U can choose the wrong magnetic order, or give one to a crystal that really has none."], "caution": "Some of these results are doubtful; see the notes after them.", "structure": {"cell": {"a": 5.441, "b": 5.799, "c": 9.459, "beta": 124.33}, "sites": [["Bi", "4e", 0.2459, 0.0618, 0.7363], ["Co", "2a", 0, 0, 0], ["Pd", "2d", 0.5, 0, 0.5], ["O", "4e", 0.1525, 0.0376, 0.2542], ["O", "4e", 0.2121, 0.6798, 0.0301], ["O", "4e", 0.3612, 0.2137, 0.0606]], "relaxed_in": "r²SCAN+U (U = 2.3 eV on Co)", "starting_structure": "a calculated one from the Open Quantum Materials Database"}, "values": {"static_permittivity": 35.6, "electronic_permittivity": 8.02, "ionic_permittivity": 27.6, "refractive_index": 2.83, "principal_refractive_indices": [2.785, 2.799, 2.91], "birefringence": 0.125, "reflectance_below_the_gap": 0.229, "electronic_polarisability_Å3_per_formula_unit": 20.6, "static_permittivity_tensor": [[33.1, 0, -4.1], [0, 35.7, 0], [-4.1, 0, 38.1]], "electronic_permittivity_tensor": [[8.47, 0, -0.02], [0, 7.76, 0], [-0.02, 0, 7.83]], "born_charges_e": [{"site": "Bi", "mean": 4.96, "tensor": [[5.21, -0.56, -0.34], [-0.25, 4.75, -0.1], [-0.08, 0.25, 4.91]]}, {"site": "Co", "mean": 2.34, "tensor": [[1.91, -0.23, 0.25], [0.35, 2.86, 0.67], [-0.36, 0.44, 2.24]]}, {"site": "Pd", "mean": 2.63, "tensor": [[2.98, -0.51, -0.1], [-0.7, 2.25, -0.51], [-0.05, -0.13, 2.65]]}, {"site": "O1", "mean": -2.39, "tensor": [[-2.49, -0.69, -0.4], [-0.76, -2.15, 0.27], [-0.24, 0.39, -2.54]]}, {"site": "O2", "mean": -2.49, "tensor": [[-2.71, 0.1, -0.02], [0.16, -2.07, -0.04], [-0.11, 0.03, -2.69]]}, {"site": "O3", "mean": -2.55, "tensor": [[-2.45, -0.01, 0.69], [-0.24, -3.09, 0.17], [0.64, 0.32, -2.12]]}], "infrared_active_frequencies_cm-1": [61, 82, 95, 109, 115, 127, 141, 152, 178, 203, 207, 217, 226, 236, 247, 289, 301, 302, 308, 321, 345, 367, 385, 409, 424, 446, 465, 491, 496, 522, 522, 544, 559], "permittivity_that_each_adds": [0.38, 0.0, 0.19, 7.82, 6.42, 5.05, 0.07, 0.16, 0.22, 0.22, 0.87, 0.79, 0.23, 0.26, 0.64, 0.31, 0.27, 0.48, 0.19, 0.26, 0.33, 0.12, 0.27, 0.03, 0.53, 0.01, 0.16, 0.14, 0.37, 0.14, 0.33, 0.29, 0.03], "other_optical_frequencies_cm-1": [62, 75, 85, 108, 116, 135, 192, 235, 262, 272, 282, 287, 299, 325, 361, 374, 397, 453, 484, 487, 501, 512, 540, 549], "highest_polar_longitudinal_frequency_cm-1": 601}, "ground_state": {"method": "r²SCAN+U", "program": "dft", "energy_above_hull_meV_per_atom": 53, "magnetic_order": "antiferromagnetic"}, "notes_on_the_results": {"notes": ["Of the 27.6 that the ions add to the mean permittivity, 7.82 comes from the vibration at 109 cm⁻¹ (kinetic energy 37% Bi, 27% O, 22% Pd and 13% Co), 6.42 from that at 115 cm⁻¹ (33% Pd, 32% Bi and 27% O) and 5.05 from that at 127 cm⁻¹ (33% Bi, 24% O, 21% Pd and 21% Co). The lowest vibration that adds 0.1 or more is at 61 cm⁻¹ (96% Bi), and adds 0.38. The polar vibrations' mean frequency, weighted by what each adds and taken over inverse squares, is 128 cm⁻¹.", "The lowest optical vibration's kinetic energy is 96% Bi, and the highest one's 84% O and 16% Pd.", "Where the gap without exact exchange is narrow or closed, as it is here, HSE06's electronic permittivity can be far off.", "The structure's symmetry forbids piezoelectricity.", "For comparison, the crystal was relaxed again and calculated wholly in PBEsol, with a U of 3.32 eV on Co. Its volume there is 1.9% smaller. Its gap on the k-mesh is then 0.80 eV. That gives a mean electronic permittivity of 11.67 and a static one of 42.6, with the lowest vibration at 60 cm⁻¹. That relaxation, and any run in PBEsol with phonons or Berry phases, count in this record's times, but not in its values."]}, "run_times": {"this_property": ["r²SCAN+U finite-difference Γ-point phonons with their ground state (40 atoms, 48 k-points, spin-polarised): 56 min on 16 vCPUs (AMD EPYC).", "r²SCAN+U single point with Berry-phase polarisation, 31 runs (40 atoms, 112 k-points, spin-polarised): 94 s to 5.1 min each on 16 vCPUs, summing to 1.9 h.", "HSE06 single point (40 atoms, 16 k-points, spin-polarised): 44 min on 16 vCPUs (AMD EPYC).", "HSE06 DFPT permittivity and Born charges with their ground state (40 atoms, 16 k-points, further k-points of its own for the field's response, spin-polarised): 33 min on 32 vCPUs (AMD EPYC).", "PBEsol+U single point, 4 runs (40 atoms, spin-polarised): from 16 s (24 k-points) to 48 s (80 k-points) on 16 vCPUs (AMD EPYC), summing to 2.1 min.", "PBEsol+U search for the lowest filling of the orbitals (40 atoms, 9 k-points, spin-polarised, light settings): 7.1 min on 4 vCPUs (AMD EPYC).", "PBEsol+U relaxation (40 atoms, 45 k-points, spin-polarised, 8 steps): 47 s on 16 vCPUs (AMD EPYC).", "PBEsol+U single point with band energies, 3 runs (40 atoms, 80 k-points, spin-polarised): from 56 s (bands at 43 k-points) to 88 s (bands at 111 k-points) on 16 vCPUs, summing to 3.5 min.", "PBEsol+U DFPT Γ-point phonons, permittivity and Born charges with their ground state (40 atoms, 54 k-points, spin-polarised): 3.9 h on 32 vCPUs (Intel Xeon).", "Together these used 201 vCPU-hours."]}}